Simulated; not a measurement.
{"formula": "Ag2ZrI8", "space_group": "C2/m", "property": "electric field gradients and quadrupole couplings", "method": {"name": "r²SCAN+rVV10", "program": "dft", "known_error": "In our tests on 74 crystals, 83 quadrupole couplings of various elements lay typically 10% from the measured ones, and within 25% four times in five, though small ones can be far off."}, "notes": ["The gradients are for atoms at rest. Vzz is the tensor's principal value of largest size. A coupling is the size of eQVzz/h, for the isotope's tabulated quadrupole moment Q (Stone, IAEA, INDC(NDS)-0833, 2021). A site's number counts its element's sites in the structure's order.", "Spin–orbit coupling is left out, which can move the gradients at and beside I. In our tests it moved some heavy elements' by next to nothing, and Bi's in Bi₂Se₃ by over half.", "The remaining notes are on the crystal's structure and ground state.", "The gap of a halide in r²SCAN+rVV10 is typically 25 to 35% too narrow, by our tests."], "caution": "The crystal's structure or ground state is in some doubt; see the notes after the results.", "structure": {"cell": {"a": 11.575, "b": 11.372, "c": 7.094, "beta": 108.26}, "sites": [["Ag", "4i", 0.1386, 0, 0.5987], ["Zr", "2a", 0, 0, 0], ["I", "4i", 0.24, 0, 0.2966], ["I", "4i", 0.413, 0, 0.8163], ["I", "8j", 0.0819, 0.1884, 0.8024]], "relaxed_in": "r²SCAN+rVV10", "starting_structure": "a calculated one from the Alexandria database"}, "values": {"sites": {"Ag": {"Vzz_1e21_V_per_m2": 11.5, "asymmetry": 0.13}, "Zr": {"Vzz_1e21_V_per_m2": -3.87, "asymmetry": 0.57, "isotope": "91Zr", "quadrupole_coupling_size_MHz": 16.5, "highest_NQR_line_MHz": 4.67}, "I1": {"Vzz_1e21_V_per_m2": -36.0, "asymmetry": 0.51, "Vzz_axis": "along b", "isotope": "127I", "quadrupole_coupling_size_MHz": 599, "highest_NQR_line_MHz": 172}, "I2": {"Vzz_1e21_V_per_m2": 131, "asymmetry": 0.08, "Vzz_axis": "towards a neighbouring I", "isotope": "127I", "quadrupole_coupling_size_MHz": 2181, "highest_NQR_line_MHz": 654}, "I3": {"Vzz_1e21_V_per_m2": -23.3, "asymmetry": 0.43, "Vzz_axis": "at 85° to its shortest bond (to Ag)", "isotope": "127I", "quadrupole_coupling_size_MHz": 388, "highest_NQR_line_MHz": 113}}}, "ground_state": {"method": "r²SCAN+rVV10", "program": "dft", "energy_above_hull_meV_per_atom": 60, "magnetic_order": "none"}, "notes_on_the_results": {"notes": ["By Löwdin's projections, I1's p orbital along the axis of Vzz holds 1.91 electrons, and the two across it 1.69 each on average; I2's p orbital along the axis of Vzz holds 1.13 electrons, and the two across it 1.97 each on average; I3's p orbital along the axis of Vzz holds 1.86 electrons, and the two across it 1.72 each on average. These counts move charge from anions to cations, so they compare only between sites with like neighbours, and to about 0.03 electron. In our tests such counts followed large changes of a gradient, but not always those of about 10%.", "The remaining notes are on the crystal's structure and ground state.", "The crystal's relaxation moved far from the starting structure."]}, "run_times": {"this_property": ["r²SCAN+rVV10 single point with electric field gradients (11 atoms, 96 k-points): 7 s on 16 vCPUs (AMD EPYC).", "r²SCAN+rVV10 single point (11 atoms, 96 k-points): 34 s on 16 vCPUs (Intel Xeon).", "Together these used 11 vCPU-minutes."]}}